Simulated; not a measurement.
{"property": "adsorption energy", "adsorbate": "AcOH", "adsorbate_name": "acetic acid", "adsorbate_formula": "C2H4O2", "surface": "bare wurtzite ZnO(10-10)", "series": ["Adsorption of AcOH on the bare nonpolar faces of hexagonal semiconductors, changing the compound", "Adsorption of AcOH on bare oxides, changing the oxide", "Adsorption of AcOH on wurtzite ZnO(10-10), changing how the surface is ended"], "definition": "The energy of the slab with one adsorbate, less those of the relaxed clean slab and the free adsorbate, so that a negative one means binding. It has no zero-point, thermal or spin–orbit term.", "method": "Plane-wave PAW DFT, with a dipole correction and Gaussian smearing of 0.01 eV, extrapolated to none. r²SCAN+rVV10 relaxed the slabs at a cutoff of 570 eV with the Γ point. rev-vdW-DF2, RPBE-D3, HSE06-D3 and ωB97M-V are self-consistent single points on those structures, at 510 eV (570 for ωB97M-V). D3 is the dftd3 library's, with zero damping for RPBE and Becke–Johnson damping for HSE06. The free adsorbate is in a box, at Γ. The DFT code's cutoffs are the middle of a smooth edge, and its single points have its search for lower electronic states. The slab's runs have no spin, and that with the adsorbate was tested for a magnetic state.", "slab": "The slab was cut from the bulk crystal, with 4 bilayers, of which the lowest 2 are held. Its back is bare and relaxed. Its cell has 64 Zn and 64 O, and one adsorbate on one side, which is 0.75 per nm².", "search": "The learned potential PET-MAD with D3 and another learned potential proposed poses from 240 starts and 48 further moves. DFT took a few steps in 17 trials, and went on to relax 13. The search was for the whole molecule, and didn't look for its reactions, whose products may lie much lower. Starts were put in contact, so a barrier may lie between the gas and a structure here.", "known_errors": "Against 25 measured energies of small molecules on bare MgO, TiO₂ and ZnO, r²SCAN+rVV10 passed our check. It missed them by 0.12 eV on average (20% of their mean), always binding too strongly, and changes between like cases by 0.08 eV (23%). The other methods' errors in the energies were 9% in rev-vdW-DF2, 17% in RPBE-D3, 24% in HSE06-D3 and 19% in ωB97M-V. In 76 adsorptions of molecules on silicon and, less often, its oxide and nitride, mostly weak ones, the mean differences from our values corrected to CCSD(T) were 8% (0.05 eV) for r²SCAN+rVV10, 10% for rev-vdW-DF2, 12% for ωB97M-V, 15% for RPBE-D3 and 17% for HSE06-D3. In 70 random cases, two searches that were at least as thorough as this one differed by over 0.05 eV in five (by up to 1.2 eV, or about 50%), and in a sixth only one of them found a minimum with the molecule whole. So a lower structure is missed in a few per cent or more. In 25 cases, 1.3 to 2 times the area moved the energy by 0.02 eV on average (1%), and 0.19 at most. In 27 cases on nine crystalline faces, a slab half as thick again moved it by 0.01 eV on average (1%) and 0.08 at most, but on rutile TiO₂(110) the thickness moved it by up to 0.3 eV (12%).", "adsorption_energy_eV": {"r²SCAN+rVV10": -0.93, "rev-vdW-DF2": -0.67, "RPBE-D3": -0.6, "HSE06-D3": -0.9, "ωB97M-V": -0.97}, "agreement": "The 5 functionals agree on the sign. They span 0.37 eV, or 40% of r²SCAN+rVV10's value.", "lower_product_from_another_start": {"about": "So in r²SCAN+rVV10 the whole adsorbate is at best metastable. The barrier to this wasn't calculated and may be high, and other products may lie lower.", "binding": "It is split into C2H3O2 (bonded to the surface's Zn) and H (bonded to the surface's O). Within the adsorbate 1 O–H bond opened.", "energy_from_the_same_zero_eV": {"r²SCAN+rVV10": -2.39, "rev-vdW-DF2": -2.09, "RPBE-D3": -2.09, "HSE06-D3": -2.34, "ωB97M-V": -2.43}}, "log10_of_the_desorption_rate_per_s": {"about": "Only an estimate, which takes the binding energy for the barrier. Its prefactor of 1e16 per second is assumed, and could be off by two or three powers of ten. Each 0.1 eV of error in the energy is about another, and r²SCAN+rVV10 mostly binds too strongly, so the true rate is probably higher, and may lie outside the range. A reaction may come first.", "150 °C": {"r²SCAN+rVV10": 5, "range_over_the_functionals": [4, 9]}, "300 °C": {"r²SCAN+rVV10": 8, "range_over_the_functionals": [7, 11]}}, "in_r²SCAN+rVV10": {"geometry": {"about": "A bond here is a distance within 0.4 Å of the sum of two covalent radii, or 0.3 Å with H.", "binding": "1 of its O is bonded to 1 Zn of the surface; 1 of its C is bonded to 1 O of the surface. It donates 1 hydrogen bond.", "bonds_to_the_surface": {"adsorbate O (which had bonds to 1 C) to surface Zn (which had bonds to 3 O)": {"ang": [1.9], "bond_index_ICOBI": [0.31]}, "adsorbate C (which had bonds to 1 C and 2 O) to surface O (which had bonds to 3 Zn)": {"ang": [1.55], "bond_index_ICOBI": [0.73]}}, "hydrogen_bonds_ang": [{"adsorbate O–H···O": 1.85}], "height_of_its_lowest_C_over_the_outermost_O_ang": 1.51, "its_most_changed_bonds_free_and_adsorbed_ang": {"C–O": [[1.203, 1.343], [1.356, 1.391]], "C–C": [[1.496, 1.514]], "O–H": [[0.968, 0.982]]}, "angles_free_and_adsorbed_deg": {"at its bonded C": [[111.3, 122.4, 126.3], [107.8, 114.1, 115.6]]}, "largest_move_in_the_slab_but_for_H_ang": {"Zn": 0.46}, "shortest_distance_to_its_periodic_images_ang": 7.72}, "parts_of_the_energy_eV": {"straining_the_slab": 0.81, "straining_the_adsorbate": 1.7, "joining_the_two_in_those_shapes": -3.44}, "rVV10's_term_within_the_whole_eV": -0.31, "bader_charges_e": {"net_on_the_adsorbate's_atoms": -0.19, "at_its_closest_bonds_before_and_after": {"adsorbate O (which had bonds to 1 C)": [-1.23, -1.22], "surface Zn (which had bonds to 3 O)": [1.25, 1.31], "adsorbate C (which had bonds to 1 C and 2 O)": [1.64, 1.53], "surface O (which had bonds to 3 Zn)": [-1.24, -1.17]}}, "dipole_of_the_free_adsorbate_debye": 1.77, "shift_of_the_vacuum_level_on_adsorption_eV": 0.32, "structure": {"about": "In Å, from the slab's nearest atom, with z along the outward normal.", "cell_ang": [[12.903, 0.0, 0.0], [0.0, 10.392, 0.0], [0.0, 0.0, 30.0]], "adsorbate": ["C -0.94 0.41 2.26", "C 0.28 -0.10 1.52", "O 0.58 -1.40 1.72", "O 1.33 0.77 1.79", "H -0.76 0.28 3.33", "H -1.83 -0.15 1.98", "H -1.10 1.47 2.06", "H 2.16 0.33 1.48"], "nearest_atoms_of_the_slab": ["O 0.00 0.00 0.00", "O 3.21 -0.11 0.02", "Zn 0.02 -2.14 0.06", "O -3.24 -0.13 0.01", "Zn 1.65 0.52 -0.92", "Zn -1.68 0.52 -0.84", "Zn 3.17 -1.95 -0.26", "O 1.59 -2.73 -0.96", "Zn 0.02 3.26 -0.28", "O -1.62 2.48 -0.93", "Zn -3.22 -1.95 -0.32", "O 1.62 2.48 -0.98", "Zn 4.83 0.50 -0.79", "Zn 3.22 3.29 -0.31", "O -1.56 -2.70 -0.89", "Zn -3.23 3.32 -0.32"]}}, "orbital_levels_from_the_vacuum_eV": {"about": "A thin slab's edges differ from a thick crystal's, and may be those of either face. An empty level within 1.2 eV of the vacuum is left out.", "r²SCAN+rVV10": {"clean_slab_over_the_whole_zone": {"highest_filled": -5.9, "lowest_empty": -4.64}, "free_adsorbate": {"highest_filled": -6.82}, "with_the_adsorbate_on_the_mesh": {"highest_filled": -6.23, "lowest_empty": -4.93, "shares_of_those_on_the_adsorbate": [0.0, 0.01]}}, "HSE06": {"clean_slab_over_the_whole_zone": {"highest_filled": -6.7, "lowest_empty": -4.16}, "free_adsorbate": {"highest_filled": -7.8}, "with_the_adsorbate_on_the_mesh": {"highest_filled": -7.09, "lowest_empty": -4.5, "shares_of_those_on_the_adsorbate": [0.02, 0.01]}}}, "runs_below": "They are those on the slab with its adsorbate, and any that ran out of memory. The references' had like inputs, and are left out with their warnings. The first steps were stopped after six on purpose, which the DFT code can call a failure.", "run_times": ["relaxations with a learned potential, and not DFT (136 atoms): 25 s on one shared H100.", "search for poses with the learned potential PET-MAD-S 1.6.0 and D3 (136 atoms): 1,712 s on 16 vCPUs (AMD EPYC).", "r²SCAN+rVV10 first steps from several poses in the DFT code, 5 runs (136 atoms): 187 to 566 s each on 8 vCPUs (AMD EPYC, Intel Xeon).", "r²SCAN+rVV10 relaxation, 13 runs (136 atoms): 75 to 1,431 s each on 8 vCPUs (AMD EPYC, Intel Xeon).", "r²SCAN+rVV10 single point, 2 runs (136 atoms): 142 to 302 s each on 8 vCPUs (AMD EPYC).", "rev-vdW-DF2 and RPBE single points, 2 runs (136 atoms): 49 to 73 s each on 8 vCPUs (AMD EPYC).", "HSE06 single point (136 atoms): 407 s on 8 vCPUs (AMD EPYC).", "run in the DFT code that needed more memory: 570 s on 8 vCPUs (AMD EPYC).", "ωB97M-V single point (136 atoms): 684 s on 16 vCPUs (AMD EPYC).", "HSE06 single point (136 atoms): 14 s on one H200.", "ωB97M-V single point (136 atoms): 28 s on one H200."]}